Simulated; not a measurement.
{"formula": "B2AsP", "space_group": "P-4m2", "property": "surface energy and band edges", "of": {"face": "(1 0 1)", "terminations": ["half a plane of AsP, with 2 B at 0.67 Å beneath it as cut", "half a plane of AsP, with 2 B at 2.02 Å beneath it as cut"]}, "method": {"name": "r²SCAN on a slab", "program": "dft"}, "notes": ["The cut leaves half of one plane on each side, and a face that ends in a whole plane can have very different values.", "The cut breaks 10.6 B–As (2.05 Å) and 10.6 B–P (1.98 Å) bonds per nm², for the two new faces together.", "The slab's two sides differ, so its energy and stress are their means, and any pair of numbers is in the order of the terminations.", "The slab is bare and stoichiometric. A learned potential (PET-OMat) chose its cut.", "The remaining notes are on the crystal's structure and ground state.", "The gap in r²SCAN is typically 20 to 30% too narrow, by our tests."], "caution": "Some of these results are doubtful; see the notes after them.", "values": {"mean_surface_energy_J_per_m2": null, "ionisation_energy_eV": null, "electron_affinity_eV": null}, "structure": {"cell": {"a": 3.293, "c": 4.661}, "sites": [["B", "2g", 0, 0.5, 0.2624], ["As", "1a", 0, 0, 0], ["P", "1c", 0.5, 0.5, 0.5]], "relaxed_in": "r²SCAN", "starting_structure": "a calculated one from the Alexandria database", "slab": {"atoms": 64, "thickness_A": 21.5, "surface_cell": {"a": 3.29, "b": 11.41, "gamma": 90.0}}}, "ground_state": {"method": "r²SCAN", "program": "dft", "energy_above_hull_meV_per_atom": 29, "magnetic_order": "none"}, "notes_on_the_results": {"notes": ["As cut, the slab has an electric field inside, from a polar cut or from charge that passes between its sides, and it wasn't relaxed. Another termination of this face needn't have one. Such a field tilts a slab's levels, and makes its energy depend on its thickness. So its figures are unreliable, and none is given as a value."], "on_the_method": {"known_error": "None applies, since it gives no value."}}, "run_times": {"this_property": ["The learned potential PET-OMat, first guess at the structure, which DFT may not use (4 atoms): 6 s on 4 vCPUs (AMD EPYC).", "The learned potential PET-OMat, screening and relaxations of candidate slabs, 4 runs (at most 128 atoms): from 38 s (1 face) to 3.7 min (12 faces) on 16 vCPUs (AMD EPYC), summing to 6.3 min.", "r²SCAN single point, 15 runs: from 8 s (20 atoms, 63 k-points, cell with vacuum) to 97 s (64 atoms, 85 k-points, cell with vacuum) on 16 vCPUs, summing to 7.5 min.", "r²SCAN single point, 15 runs: from 4 s (4 atoms, 280 k-points) to 29 s (8 atoms, 2,125 k-points) on 4 vCPUs (AMD EPYC), summing to 3.1 min.", "r²SCAN relaxation in a fixed cell, 5 runs (cell with vacuum): from 7 s (20 atoms, 20 k-points, 5 steps) to 32 s (80 atoms, 15 k-points, 4 steps) on 16 vCPUs, summing to 92 s.", "r²SCAN relaxation in a fixed cell (24 atoms, 16 k-points, cell with vacuum, 6 steps): 18 s on 4 vCPUs (AMD EPYC).", "r²SCAN single point with band energies, 2 runs (cell with vacuum): 18 s (28 atoms, 63 k-points, bands at 37 k-points) and 56 s (80 atoms, 28 k-points, bands at 18 k-points) on 16 vCPUs (AMD EPYC).", "r²SCAN single point with band energies, 2 runs (4 atoms, bands at 1 k-point): 3 s (256 k-points) and 3 s (245 k-points) on 4 vCPUs (AMD EPYC).", "HSE06 single point with band energies (4 atoms, 256 k-points, bands at 3 k-points): 9 s on 16 vCPUs (AMD EPYC).", "HSE06 single point, 3 runs (cell with vacuum): from 16 s (20 atoms, 20 k-points) to 68 s (56 atoms, 8 k-points) on 16 vCPUs (AMD EPYC), summing to 1.8 min.", "Together these used 5.2 vCPU-hours.", "These runs were for 7 cuts of its faces together."]}}